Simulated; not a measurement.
{"formula": "Ba2CuAu4Ga3", "space_group": "P-4m2", "property": "orbital make-up of the electronic states", "method": {"name": "r²SCAN, with Löwdin's projections of the states", "program": "our DFT code", "known_error": "In our tests on 61 crystals, our DFT code and VASP agreed within 0.05 eV on a centre and 1 point on a share nine times in ten, but another choice of orbitals often changes a share by 10 to 60% of itself, and typically moves a centre by 0.1 eV, or by 0.3 for an early metal's d and 0.7 for a metal's p."}, "notes": ["Our DFT code projects the states on free atoms' orbitals, made orthogonal by Löwdin's method, and our own script averages over energy, so counts and shares are approximate.", "A shell's centre is the mean energy of the middle 80% of its filled states, over all its element's atoms, and its marks are the means around their 10% and 90% points. Its count includes its share of the bonds, so a formally empty shell has one too.", "Energies are from the Fermi level, and states are counted down to −12 eV, or −17 for Ba 5p, Ga 4s and Ga 4p. A shell may have gaps between its marks, so its centre is a mean and needn't be a level. Weight in a distant band can pull a mark far out, and the centre too.", "Densities of states are of both spins, and are converged to about 5%, except beside narrow peaks and in dips. Those at the Fermi level are averaged over about 0.1 eV, so beside a steep edge they take in its tail.", "The rest of the states lies in shells that aren't named, such as most elements' outer s, or in no orbital, as between the atoms. Most metals' empty p shells aren't projected on, so their neighbours' counts and shares take in part of that weight.", "The empty d shell of Ba is projected on for the shares, and not for the counts.", "The d shell of Ba is wide enough to take in part of the neighbours' states, so its weight at the Fermi level can be too high.", "These states are calculated without spin–orbit coupling, which would split Au 5d and Ba 5p."], "structure": {"cell": {"a": 4.638, "c": 10.45}, "sites": [["Ba", "2g", 0, 0.5, 0.2441], ["Cu", "1a", 0, 0, 0], ["Au", "1c", 0.5, 0.5, 0.5], ["Au", "1d", 0, 0, 0.5], ["Au", "2g", 0, 0.5, 0.8777], ["Ga", "1b", 0.5, 0.5, 0], ["Ga", "2g", 0, 0.5, 0.6209]], "relaxed_in": "r²SCAN", "starting_structure": "a calculated one from the Alexandria database"}, "values": {"filled_shells": {"Ba 5p": {"electrons_per_atom": 6.0, "centre_eV": -13.58, "lower_mark_eV": -13.7, "upper_mark_eV": -12.7}, "Cu 3d": {"electrons_per_atom": 9.8, "centre_eV": -2.35, "lower_mark_eV": -3.7, "upper_mark_eV": -1.9}, "Au 5d": {"electrons_per_atom": 9.6, "centre_eV": -4.9, "lower_mark_eV": -5.8, "upper_mark_eV": -3.7}, "Ga 4s": {"electrons_per_atom": 1.5, "centre_eV": -6.19, "lower_mark_eV": -8.4, "upper_mark_eV": -1.5}, "Ga 4p": {"electrons_per_atom": 2.5, "centre_eV": -2.89, "lower_mark_eV": -6.8, "upper_mark_eV": -0.3}}, "states_at_the_fermi_level_per_eV_per_atom": 0.53, "mean_states_per_eV_per_atom_in_ranges_from_the_fermi_level": {"−1.5 to 0 eV": 0.39, "−0.3 to 0 eV": 0.46, "0 to 0.3 eV": 0.6, "0 to 1.5 eV": 0.45}, "shares_at_the_fermi_level_percent": {"Ga 4p": 50, "Ba 5d": 24, "Au 5d": 8, "Ga 4s": 3, "Cu 3d": 2, "the rest": 14}, "states_at_the_fermi_level_per_eV_per_atom_of_its_element": {"Ba 5d": 0.62, "Cu 3d": 0.095, "Au 5d": 0.1, "Ga 4s": 0.057, "Ga 4p": 0.88}}, "ground_state": {"method": "r²SCAN", "program": "our DFT code", "energy_above_hull_meV_per_atom": 44, "magnetic_order": "none"}, "notes_on_the_results": {"notes": ["Within 1.5 eV of the Fermi level the density of states, per eV and atom and averaged over about 0.1 eV, is highest (0.61) at +0.15 eV. Within 1.5 eV of the Fermi level it is lowest (0.28) at −1.45 eV."]}, "run_times": {"this_property": ["Our DFT code, r²SCAN single point with density of states, 2 runs (10 atoms, 256 k-points, 1,372-point k-mesh for the density of states): 33 to 39 s each on 16 vCPUs (AMD EPYC).", "Of these, the runs added for the analysis of the shells (methods run: r²SCAN) used 10 vCPU-minutes.", "Of these, the runs added for the analysis of the Fermi level (methods run: r²SCAN) used 8.8 vCPU-minutes.", "A calculation may also rest on runs that weren't added for it."]}}